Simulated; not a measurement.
{"formula": "LaY2Al", "space_group": "P4/mmm", "property": "electric field gradients and quadrupole couplings", "method": {"name": "r²SCAN", "program": "dft", "known_error": "These runs use the DFT code's usual PAW data, as the ground state did."}, "notes": ["The gradients are for atoms at rest. Vzz is the tensor's principal value of largest size. A coupling is the size of eQVzz/h, for the isotope's tabulated quadrupole moment Q (Stone, IAEA, INDC(NDS)-0833, 2021).", "The gradients are those of the magnetic state, whose order, uneven filling of the orbitals or slight distortion can give a site a gradient or an asymmetry that the structure's symmetry forbids. Where it makes a site's atoms differ, the largest is given. An NQR line leaves out the hyperfine field of that order, which would split it.", "The remaining notes are on the crystal's structure and ground state.", "r²SCAN can give a metal moments that are too large, or that the real one lacks, and can choose the wrong order."], "caution": "Some of these results are doubtful; see the notes after them.", "values": {"sites": {"La": {"Vzz_1e21_V_per_m2": -3.98, "asymmetry": 0.0, "isotope": "139La", "quadrupole_coupling_size_MHz": 19.8, "highest_NQR_line_MHz": 4.25}, "Y": {"Vzz_1e21_V_per_m2": 1.45, "asymmetry": 0.0}, "Al": {"Vzz_1e21_V_per_m2": -1.56, "asymmetry": 0.0, "Vzz_axis": "along c", "isotope": "27Al", "quadrupole_coupling_size_MHz": 5.53, "highest_NQR_line_MHz": 1.66}}}, "structure": {"cell": {"a": 3.647, "c": 8.841}, "sites": [["La", "1a", 0, 0, 0], ["Y", "2h", 0.5, 0.5, 0.2943], ["Al", "1b", 0, 0, 0.5]], "relaxed_in": "r²SCAN", "starting_structure": "a calculated one from the Alexandria database"}, "ground_state": {"method": "r²SCAN", "program": "dft", "energy_above_hull_meV_per_atom": null, "magnetic_order": "antiferromagnetic"}, "notes_on_the_results": {"notes": ["By Löwdin's projections in the DFT code, Al's p orbital along the axis of Vzz holds 0.93 electrons, and the two across it 0.75 each on average. These counts move charge from anions to cations, so they compare only between sites with like neighbours, and to about 0.03 electron. In our tests an imbalance of under 0.2 electron followed the gradient poorly.", "At La and Y, a coarser mesh of k-points may change the gradient by up to a quarter, or by 0.04 × 10²¹ V/m² where it is small.", "The remaining notes are on the crystal's structure and ground state.", "We don't give the energy above the hull, which is in doubt."]}, "run_times": {"this_property": ["r²SCAN single point with electric field gradients (8 atoms, 1,734 k-points, spin-polarised): 4.8 min on 4 vCPUs (Intel Xeon).", "r²SCAN single point with electric field gradients on a coarser k-mesh as a check (8 atoms, 784 k-points, spin-polarised): 1.7 min on 4 vCPUs (Intel Xeon).", "r²SCAN single point, 2 runs (8 atoms, 900 k-points, spin-polarised): 46 to 47 s each on 16 vCPUs (AMD EPYC).", "Together these used 51 vCPU-minutes."]}}